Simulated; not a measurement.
{"formula": "C26H24Cd2N6O14", "space_group": "P-1", "property": "effective masses", "method": {"name": "r²SCAN+rVV10 without spin–orbit coupling or phonons, as the bare bands' conductivity masses, averaged over each edge's carriers at 300 K", "program": "The DFT code and BoltzTraP2 26.3.1"}, "notes": ["A carrier's mass is the harmonic mean over directions.", "The distance to the next band is the least at one k-point, among the states within 0.1 eV of the edge.", "A density-of-states mass gives the effective density of states at 300 K, and can lie under the conductivity mass where a band isn't parabolic.", "Values are capped at 50 mₑ. A heavier mass is only rough, and the interpolation's noise can make it far too light.", "Coordinates of k are in the reciprocal axes of the conventional cell.", "The remaining notes are on the crystal's structure and ground state.", "The gap in r²SCAN+rVV10 is typically 20 to 30% too narrow, by our tests."], "caution": "Some of these results are doubtful; see the notes after them.", "values": {"electron_mass_mₑ": 43, "electron_masses_by_direction_mₑ": {"at 12° from [101]": 21, "at 29° from the normal to the bc plane": "over 50", "at 24° from [011]": "over 50"}, "electron_mass_within_layers_mₑ": 33, "electron_density_of_states_mass_mₑ": 11, "effective_density_of_conduction_states_at_300_K_per_cm3": 8.8e+20, "conduction_bottom_at": "zone-boundary point k = (0.5, 0, −0.5)", "distance_to_the_next_conduction_band_eV": 0.1, "hole_mass_mₑ": 26, "hole_masses_by_direction_mₑ": {"along a": 10, "at 10° from [111]": "over 50", "at 12° from [01−1]": "over 50"}, "hole_mass_within_layers_mₑ": 38, "hole_density_of_states_mass_mₑ": 13, "effective_density_of_valence_states_at_300_K_per_cm3": 1.2e+21, "valence_top_at": "zone-boundary point k = (0, 0.5, 0)", "distance_to_the_next_valence_band_eV": 0.0}, "structure": {"cell": {"a": 8.387, "b": 9.712, "c": 10.423, "alpha": 94.1, "beta": 103.42, "gamma": 112.46}, "sites": [["N", "2i", 0.0488, 0.0719, 0.2498], ["N", "2i", 0.1863, 0.017, 0.9267], ["N", "2i", 0.1725, 0.4759, 0.8483], ["H", "2i", 0.1011, 0.8385, 0.0383], ["H", "2i", 0.1716, 0.1401, 0.7656], ["H", "2i", 0.1811, 0.6869, 0.2454], ["H", "2i", 0.1954, 0.2764, 0.1856], ["H", "2i", 0.2565, 0.7049, 0.715], ["H", "2i", 0.2761, 0.4236, 0.5431], ["H", "2i", 0.354, 0.1071, 0.119], ["H", "2i", 0.3823, 0.2334, 1.0035], ["H", "2i", 0.3628, 0.8367, 0.9422], ["H", "2i", 0.421, 0.911, 0.3437], ["H", "2i", 0.4815, 0.9064, 0.1124], ["H", "2i", 0.4685, 0.9208, 0.6411], ["Cd", "2i", 0.2341, 0.0799, 0.4442], ["C", "2i", 0.0046, 0.3402, 0.4169], ["C", "2i", 0.0472, 0.5068, 0.7432], ["C", "2i", 0.0594, 0.7985, 0.5227], ["C", "2i", 0.0711, 0.8811, 0.9473], ["C", "2i", 0.0749, 0.1733, 0.163], ["C", "2i", 0.1103, 0.0413, 0.8073], ["C", "2i", 0.1145, 0.6317, 0.6837], ["C", "2i", 0.1335, 0.5914, 0.2949], ["C", "2i", 0.1847, 0.4414, 0.4608], ["C", "2i", 0.2496, 0.5671, 0.4007], ["C", "2i", 0.3611, 0.118, 0.0168], ["C", "2i", 0.4406, 0.6797, 0.4556], ["C", "2i", 0.4889, 0.9204, 0.0103], ["O", "2i", 0.0555, 0.1659, 0.5516], ["O", "2i", 0.1096, 0.3723, 0.9076], ["O", "2i", 0.2267, 0.8772, 0.5492], ["O", "2i", 0.3332, 0.5542, 0.8707], ["O", "2i", 0.4073, 0.0048, 0.3269], ["O", "2i", 0.4704, 0.3233, 0.4313], ["O", "2i", 0.5041, 0.7788, 0.3855]], "relaxed_in": "r²SCAN+rVV10", "starting_structure": "a measured one from the Crystallography Open Database"}, "ground_state": {"method": "r²SCAN+rVV10", "program": "dft", "energy_above_hull_meV_per_atom": 271, "magnetic_order": "none"}, "notes_on_the_results": {"notes": ["Electrons, whose edge lies at the zone-boundary point k = (0.5, 0, −0.5): 20.6 mₑ at 12° from [101], 73 at 29° from the normal to the bc plane and 130 at 24° from [011], with a harmonic mean of 42.8. Within the layers the mass runs from 20.6 mₑ at 11° from [101] to 84 at 6° from [110], with a harmonic mean of 33.2, or 29.2 with the heavier counted as 50. Their density-of-states mass, with all bands and valleys, is 10.7 mₑ. At the edge's own wavevector, the next band lies 0.21 eV higher. Among the states within 0.1 eV of the edge, that vertical distance falls to about 0.10 eV.", "Holes, whose edge lies at the zone-boundary point k = (0, 0.5, 0): 10.5 mₑ along a, 52 at 10° from [111] and 430 at 12° from [01−1], with a harmonic mean of 25.6. Within the layers the mass runs from 19.9 mₑ at 24° from the normal to the bc plane to 420 at 9° from [01−1], with a harmonic mean of 38.1, or 28.5 with the heavier counted as 50. Their density-of-states mass, with all bands and valleys, is 12.9 mₑ. At the edge's own wavevector, the next band lies 0.18 eV lower. Among the states within 0.1 eV of the edge, that vertical distance falls to zero.", "A check of the slopes at some points suggests that the interpolation makes the holes about 13% too heavy.", "The remaining notes are on the crystal's structure and ground state.", "Its volume ends 5% smaller than in the measured structure from which it began. The calculation leaves out thermal and zero-point expansion."], "on_the_method": {"known_error": "We have no test on bands as narrow as its electrons' and holes', whose masses depend strongly on the functional, and whose real carriers often hop as small polarons."}}, "run_times": {"this_property": ["r²SCAN+rVV10 single point with band energies, 4 runs (72 atoms, 18 k-points): from 28 s (bands at 42 k-points) to 2.0 min (bands at 320 k-points) on 16 vCPUs (AMD EPYC), summing to 4.9 min.", "BoltzTraP2, band interpolation and Boltzmann transport (72 atoms, 6 bands, 116 irreducible k-points): 3 s on 4 vCPUs (AMD EPYC).", "Together these used 79 vCPU-minutes."]}}